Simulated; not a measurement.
{"formula": "Sr4P", "space_group": "Pm-3m", "property": "magnetic ground state among collinear orders", "method": {"name": "r²SCAN+rVV10", "program": "dft", "known_error": "On metals with no moment on V to Ni or in an f shell in our tests, it told rightly whether a magnet has a net moment or is an antiferromagnet in 4 of 7, gave moments to 7 of 18 that have no magnetic order, and made weak magnets' moments several times too large. Its competing phases and elements may have used any of our builds. Put on one zero, their energies agreed within 0.13 meV per atom in nine of ten, but about one magnetic run in fifty ended in another state."}, "notes": ["The moments are spins alone, and a site's is that within a sphere whose radius is about 0.4 of its atom's shortest bond.", "A label such as Sr1 counts that element's sites, in the structure's order."], "caution": "Some of these results are doubtful; see the notes after them.", "values": {"magnetic_order": "ferromagnetic", "kind_of_order_is_decided_in_this_method": true, "net_moment_μB_per_formula_unit": 1.11, "magnetisation_T": 0.058, "site_moments_μB": {"Sr1": 0.15, "Sr2": 0.03, "P": 0.05}, "spin_polarisation_at_fermi_level_percent": -72, "list_of_orders": [{"order": "parallel spins", "energy_meV_per_magnetic_atom": 0}, {"order": "spins opposed in 1/6 of the Sr1–Sr1 pairs at 6.08 Å", "energy_meV_per_magnetic_atom": 10.8}, {"order": "no moments", "energy_meV_per_magnetic_atom": 50}]}, "structure": {"cell": {"a": 6.08}, "sites": [["Sr", "1a", 0, 0, 0], ["Sr", "3c", 0, 0.5, 0.5], ["P", "1b", 0.5, 0.5, 0.5]], "relaxed_in": "r²SCAN+rVV10", "starting_structure": "a calculated one from the Alexandria database"}, "ground_state": {"method": "r²SCAN+rVV10", "program": "dft", "energy_above_hull_meV_per_atom": 100}, "notes_on_the_results": {"notes": ["By their coarse meshes of k-points, the list's energies can be several meV off.", "The polarisation is averaged over about 0.1 eV, and is negative since it favours the minority spin.", "DFT often gives a metal weak moments that the real one lacks, so this one's may not be real.", "This is the lowest state found from six collinear starts. The list's distances and energies, per magnetic atom, are from rougher runs with fewer k-points, on the structure relaxed from parallel spins. With the two compared states relaxed and with the full k-points, the best other state lies 4.8 meV per magnetic atom higher. Most of the moment lies outside the spheres of the atoms that count as magnetic, so these energies aren't couplings between those atoms' spins. The atoms that count as magnetic here are 1/4 of the Sr."]}}